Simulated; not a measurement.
{"property": "core-level binding energies and their shifts (XPS)", "surface": "bare Mo(110)", "species": "SiMe3F (fluorotrimethylsilane), after a reaction on the surface. It is split into C2H6FSi (bonded to the surface's Mo) and CH3 (bonded to the surface's Mo). Within the adsorbate 1 Si–C bond opened.", "structure_from": "r²SCAN+rVV10 in our DFT code relaxed it, after a search with a learned potential. That search was for the whole adsorbate and met this product on the way, so other products may lie lower, and the barrier to it wasn't calculated. In that functional it lies at -1.47 eV from the clean slab and the free adsorbate.", "series": ["Core levels of the products of the adsorption of trimethylsilyl compounds, Me3SiX, on bare Mo(110), changing the group X", "Core levels of the products of the adsorption of SiMe3F on the close-packed faces of bare metals, changing the metal", "Core levels of the products of the adsorption of SiMe3F on the metals, nitrides and oxides that meet in selective deposition, changing the surface"], "slab": "The slab was cut from the bulk crystal, with 4 atomic layers. The lowest 2 are held at the bulk's places. Here its cell has 64 Mo, Si, 3 C, 9 H and F in all, on 1.12 nm², which makes 0.89 of the added species per nm².", "definition": "A binding energy is the energy that takes one electron out of that atom's core shell, with the other electrons relaxed and the nuclei held, as in the main line of an X-ray photoelectron spectrum (XPS). It counts from the Fermi level. For a shift from a gas, the clean face's work function is added. A shift is this line less the other, so that a positive one is a higher binding energy. Its initial-state part is the change in the depth of the shell's Kohn–Sham level without a hole, and its final-state part is the rest, which is negative where the hole is better screened. Satellites, multiplets and vibrations are left out.", "method": "Plane-wave PAW DFT in VASP 6.6.1, in r²SCAN, RPBE and PBEsol, all on that one structure, with a cutoff of 450 eV, real-space projectors, Gaussian smearing of 0.15 eV, a Γ-centred 3×3 mesh, and the Coulomb kernel cut off across the vacuum. The PAW files are Mo_sv, Si_GW, C, H and F. Each energy is the difference of two self-consistent total energies, with and without the hole (ΔSCF). The hole is spherical and has no spin, and the rest of the core is frozen. The runs have no spin. The electron goes to the Fermi level. Our own classical correction, for a charge and its mirror image with the calculated dipole, takes out the repulsion of the hole's periodic images. Charges are Bader's, from critic2, and count the hole's own. They're only a rough guide to a shift, since a hole makes its atom's basin swell, and the border between two atoms of one element moves easily. So a species' gain of Bader electrons overstates what the hole draws from the slab, most of all where its atom is bonded to the surface. A bond here is a distance within about 0.4 Å of the sum of two covalent radii. For H that is 0.3 Å, so a line's fragment may be named without an H that bridges to the surface.", "scale": "The calculation gives only differences, so each functional is made to match one measured line of each element, which no shift depends on: Si 2p3/2 at 107.1 eV in SiH4 gas (our estimate from the 107.3 eV that Ozaki et al., 2016 give for Si 2p, which we take for the doublet's centre); F 1s at 694.31 eV in HF gas (as given by Beach, 1985); C 1s at 290.84 eV in CH4 gas (as given by Wang and Chong, 2025); Mo 3d5/2 at 227.9 eV from the Fermi level in molybdenum (as given by the X-Ray Data Booklet).", "known_errors": "Our lab check was on faces of metals, clean and with atoms or small molecules. r²SCAN missed 19 measured shifts of the substrate's own top atoms by 0.07 eV on average, or 20% of their mean size (RPBE by 0.06 eV and PBEsol by 0.06 eV), and by 0.1 at most, and had the right sign in 15 of the 15 of 0.2 eV or more. It missed 34 binding energies by 0.20 eV on average, or 0.05% (RPBE by 0.26 eV and PBEsol by 0.27 eV), and by 0.7 at most. In a change of those from one species or surface to another it missed by 0.29 eV, or 23% of the changes' mean size. That met our own marks. It had no case like this one, with such a species on this sort of substrate, so these values' errors may be larger. On the molecules by which we chose the PAW files, r²SCAN's shifts differed on average from those of all-electron PySCF, whose whole core relaxes, by 0.18 eV for Si (7%; 6 molecules; 0.11 eV in the final-state part alone), 0.03 eV for F (3%; 8 molecules; 0.01 eV in the final-state part alone), 0.05 eV for C (1%; 10 molecules; 0.03 eV in the final-state part alone) and 0.17 eV for Mo (3%; 4 molecules; 0.04 eV in the final-state part alone). In tests on Al, Cu or Ru, a line moved by 0.02 eV on average and 0.07 at most with the holes twice as far apart, at the same coverage (6 holes, in PBEsol); by 0.01 eV on average and 0.02 at most with a finer k-mesh (6 holes, in PBEsol); by 0.04 eV on average and 0.14 at most with a cutoff of 600 eV and exact projectors (6 holes, in r²SCAN). At the top of a tall species the holes' distance moved one by 0.11 eV. No thicker slab of a metal was tested. No shift of a surface species from a free molecule was checked against measurements, and such a one also has the error of the face's vacuum level. The lines are for this coverage, and include the field of the species in the other cells. In three PBEsol tests outside metals, a quarter of the coverage moved a line by 0.14 to 0.37 eV, or 14 to 27% of the species' change to the vacuum level. A line also depends on its structure: bonds 0.02 Å shorter moved one molecule's Hf 4f by 0.22 eV.", "substrate": {"about": "Its own lines are of a hole in a supercell of 64 atoms of the bulk crystal, at the slab's calculated lattice. The scales' crystals have lattices of their own, so even a pure metal's line can differ a little from the one that sets its scale.", "binding_energy_eV": {"Mo 3d5/2": {"r²SCAN": 227.9, "RPBE": 227.9, "PBEsol": 227.9}}, "clean_face's_work_function_eV": {"r²SCAN": 4.63, "RPBE": 4.45, "PBEsol": 4.74}, "work_function_with_the_species_in_r²SCAN_eV": 3.92}, "lines": [{"line": "Si 2p3/2", "atom": "Si1", "which_is": "Si in C2H6FSi, bonded to F and 2 C, and to 2 Mo of the surface", "atoms_like_it_with_itself": 1, "bond_lengths_ang": {"F": [1.7], "C": [1.88, 1.91], "surface Mo": [2.62, 2.72]}, "height_over_the_clean_face's_outermost_heavy_atom_ang": 2.3, "binding_energy_eV": {"r²SCAN": 100.58, "RPBE": 100.58, "PBEsol": 100.61}, "shifts": [{"from": "free SiMe3F's Si bonded to F and 3 C", "eV": {"r²SCAN": -1.84, "RPBE": -1.92, "PBEsol": -1.66}, "initial-state_part_in_r²SCAN_eV": 1.25, "final-state_part_in_r²SCAN_eV": -3.09}], "in_r²SCAN": {"bader_charge_without_and_with_the_hole_e": [1.76, 1.14], "species'_gain_of_bader_electrons_with_the_hole": 0.92, "correction_for_the_hole's_images_already_included_eV": -0.01}}, {"line": "F 1s", "atom": "F2", "which_is": "F in C2H6FSi, bonded to Si, and to Mo of the surface", "atoms_like_it_with_itself": 1, "bond_lengths_ang": {"Si": [1.7], "surface Mo": [2.32]}, "height_over_the_clean_face's_outermost_heavy_atom_ang": 2.3, "binding_energy_eV": {"r²SCAN": 685.55, "RPBE": 685.44, "PBEsol": 685.52}, "shifts": [{"from": "free SiMe3F's F bonded to Si", "eV": {"r²SCAN": -1.68, "RPBE": -1.83, "PBEsol": -1.58}, "initial-state_part_in_r²SCAN_eV": 1.62, "final-state_part_in_r²SCAN_eV": -3.3}], "in_r²SCAN": {"bader_charge_without_and_with_the_hole_e": [-0.88, -0.12], "species'_gain_of_bader_electrons_with_the_hole": 0.56, "correction_for_the_hole's_images_already_included_eV": -0.01}}, {"line": "C 1s", "atom": "C3", "which_is": "C in CH3, bonded to 3 H, and to 3 Mo of the surface", "atoms_like_it_with_itself": 1, "bond_lengths_ang": {"H": [1.09, 1.14, 1.14], "surface Mo": [2.36, 2.37, 2.38]}, "height_over_the_clean_face's_outermost_heavy_atom_ang": 1.8, "binding_energy_eV": {"r²SCAN": 284.16, "RPBE": 284.22, "PBEsol": 284.29}, "shifts": [{"from": "free SiMe3F's C bonded to 3 H and Si", "eV": {"r²SCAN": -1.34, "RPBE": -1.44, "PBEsol": -1.16}, "initial-state_part_in_r²SCAN_eV": 2.11, "final-state_part_in_r²SCAN_eV": -3.45}], "in_r²SCAN": {"bader_charge_without_and_with_the_hole_e": [-0.61, -1.29], "species'_gain_of_bader_electrons_with_the_hole": 0.66, "correction_for_the_hole's_images_already_included_eV": 0.0}}, {"line": "C 1s", "atom": "C4", "which_is": "C in C2H6FSi, bonded to 3 H and Si, and to Mo of the surface", "atoms_like_it_with_itself": 1, "bond_lengths_ang": {"H": [1.09, 1.09, 1.12], "Si": [1.91], "surface Mo": [2.64]}, "height_over_the_clean_face's_outermost_heavy_atom_ang": 2.7, "binding_energy_eV": {"r²SCAN": 283.99, "RPBE": 284.01, "PBEsol": 284.03}, "shifts": [{"from": "free SiMe3F's C bonded to 3 H and Si", "eV": {"r²SCAN": -1.51, "RPBE": -1.64, "PBEsol": -1.41}, "initial-state_part_in_r²SCAN_eV": 1.51, "final-state_part_in_r²SCAN_eV": -3.02}], "in_r²SCAN": {"bader_charge_without_and_with_the_hole_e": [-0.78, -1.41], "species'_gain_of_bader_electrons_with_the_hole": 0.6, "correction_for_the_hole's_images_already_included_eV": -0.02}}, {"line": "C 1s", "atom": "C5", "which_is": "C in C2H6FSi, bonded to 3 H and Si", "atoms_like_it_with_itself": 1, "bond_lengths_ang": {"H": [1.09, 1.09, 1.09], "Si": [1.88]}, "height_over_the_clean_face's_outermost_heavy_atom_ang": 3.9, "binding_energy_eV": {"r²SCAN": 284.3, "RPBE": 284.34, "PBEsol": 284.34}, "shifts": [{"from": "free SiMe3F's C bonded to 3 H and Si", "eV": {"r²SCAN": -1.2, "RPBE": -1.31, "PBEsol": -1.11}, "initial-state_part_in_r²SCAN_eV": 0.96, "final-state_part_in_r²SCAN_eV": -2.16}], "in_r²SCAN": {"bader_charge_without_and_with_the_hole_e": [-0.72, -1.36], "species'_gain_of_bader_electrons_with_the_hole": 0.63, "correction_for_the_hole's_images_already_included_eV": -0.13}}, {"line": "Mo 3d5/2", "atom": "Mo6", "which_is": "surface Mo bonded to H and 10 Mo, and to C of the species", "atoms_like_it_with_itself": 2, "bond_lengths_ang": {"H": [2.1], "Mo": "2.66 to 3.16", "species C": [2.36]}, "height_over_the_clean_face's_outermost_heavy_atom_ang": 0.0, "binding_energy_eV": {"r²SCAN": 227.75, "RPBE": 227.73, "PBEsol": 227.73}, "shifts": [{"from": "the substrate's own line", "eV": {"r²SCAN": -0.15, "RPBE": -0.16, "PBEsol": -0.16}, "initial-state_part_in_r²SCAN_eV": -0.03, "final-state_part_in_r²SCAN_eV": -0.12}], "in_r²SCAN": {"bader_charge_without_and_with_the_hole_e": [0.12, -0.32], "correction_for_the_hole's_images_already_included_eV": 0.0}}, {"line": "Mo 3d5/2", "atom": "Mo7", "which_is": "surface Mo bonded to 10 Mo, and to C and Si of the species", "atoms_like_it_with_itself": 2, "bond_lengths_ang": {"Mo": "2.69 to 3.21", "species C": [2.38], "species Si": [2.62]}, "height_over_the_clean_face's_outermost_heavy_atom_ang": 0.2, "binding_energy_eV": {"r²SCAN": 227.81, "RPBE": 227.8, "PBEsol": 227.8}, "shifts": [{"from": "the substrate's own line", "eV": {"r²SCAN": -0.08, "RPBE": -0.1, "PBEsol": -0.1}, "initial-state_part_in_r²SCAN_eV": -0.04, "final-state_part_in_r²SCAN_eV": -0.04}], "in_r²SCAN": {"bader_charge_without_and_with_the_hole_e": [0.27, -0.21], "range_of_the_like_atoms'_initial-state_shifts_from_this_one_eV": [0.0, 0.06], "correction_for_the_hole's_images_already_included_eV": 0.0}}, {"line": "Mo 3d5/2", "atom": "Mo8", "which_is": "surface Mo bonded to 10 Mo, and to F of the species", "atoms_like_it_with_itself": 1, "bond_lengths_ang": {"Mo": "2.68 to 3.19", "species F": [2.32]}, "height_over_the_clean_face's_outermost_heavy_atom_ang": 0.1, "binding_energy_eV": {"r²SCAN": 227.85, "RPBE": 227.84, "PBEsol": 227.84}, "shifts": [{"from": "the substrate's own line", "eV": {"r²SCAN": -0.04, "RPBE": -0.06, "PBEsol": -0.05}, "initial-state_part_in_r²SCAN_eV": 0.08, "final-state_part_in_r²SCAN_eV": -0.12}], "in_r²SCAN": {"bader_charge_without_and_with_the_hole_e": [0.16, -0.28], "correction_for_the_hole's_images_already_included_eV": 0.0}}], "agreement_of_the_functionals": {"shifts_whose_sign_they_agree_on": 6, "shifts_whose_sign_they_disagree_on": 0, "other_shifts_within_0.1_eV_of_zero_in_one_or_more": 2, "their_mean_span": "0.16 eV, or 16% of the shifts' mean size"}, "clean_face's_top_atoms'_binding_energies_in_r²SCAN_eV": ["Mo bonded to 10 Mo, 0.0 Å deep: 227.71", "Mo bonded to 14 Mo, 2.1 Å deep: 228.03"], "structure": {"about": "In Å, with z along the outward normal. The atoms with lines are numbered, and the rest of the species and the slab's nearest atoms follow.", "cell_ang": [[10.891, 0.0, 0.0], [-3.63, 10.268, 0.0], [0.0, 0.0, 22.0]], "atoms": ["Si1 0.00 0.00 0.00", "F2 -0.10 1.70 0.04", "C3 2.75 -1.91 -0.51", "C4 -1.79 -0.51 0.43", "C5 0.85 -0.22 1.67", "Mo6 4.01 -0.90 -2.23", "Mo7 1.30 -0.88 -2.10", "Mo8 0.44 1.69 -2.21", "H -2.29 0.35 0.87", "H -1.73 -1.32 1.17", "H -2.53 -0.92 -0.32", "H 2.79 -3.01 -0.26", "H 3.81 -1.57 -0.25", "H 2.17 -1.50 0.32", "H 1.86 0.19 1.66", "H 0.88 -1.26 1.98", "H 0.26 0.34 2.40", "Mo 2.24 -3.43 -2.24", "Mo -1.39 -0.92 -2.15", "Mo 6.72 -0.90 -2.30", "Mo 3.12 -2.16 -4.40", "Mo 1.32 2.96 -4.40", "Mo -0.47 0.39 -4.38", "Mo 3.14 1.67 -2.27", "Mo 4.97 0.41 -4.43", "Mo 0.42 -2.17 -4.38", "Mo -0.49 4.29 -2.28", "Mo 2.24 0.40 -4.38", "Mo -2.35 1.71 -2.31", "Mo 5.04 -3.51 -2.28", "Mo 5.86 -2.16 -4.39", "Mo -1.40 2.96 -4.39", "Mo 2.24 4.25 -2.26", "Mo -0.48 -3.47 -2.27", "Mo 5.84 1.67 -2.27", "Mo 7.68 -3.46 -2.26"]}, "run_times": ["the ground state of a slab in VASP, in PBEsol and then RPBE and then r²SCAN (78 atoms): 2,520 s on 16 vCPUs (AMD EPYC).", "a core hole of a slab in VASP, in PBEsol and then RPBE and then r²SCAN, 8 runs (78 atoms): 2,323 to 3,380 s each on 16 vCPUs (AMD EPYC, Intel Xeon)."]}